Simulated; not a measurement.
{"formula": "AgH2F3", "space_group": "C2/c", "property": "band gap", "method": {"name": "HSE06, without phonons or spin–orbit coupling, but for the values that name the coupling", "program": "dft"}, "notes": ["The change that spin–orbit coupling makes to the gap is from HSE06 made self-consistent with it.", "Coordinates of k are in the reciprocal axes of the conventional cell."], "caution": "The crystal's structure or ground state is in some doubt; see the notes after the results.", "values": {"band_gap_eV": 4.32, "gap_type": "indirect", "valence_top_at": "zone-boundary point k = (1, 0, 0)", "conduction_bottom_at": "Γ", "least_direct_gap_eV": 4.35, "least_direct_gap_at": "Γ", "band_gap_with_spin_orbit_eV": 4.19, "least_direct_gap_with_spin_orbit_eV": 4.26}, "structure": {"cell": {"a": 8.124, "b": 5.991, "c": 5.574, "beta": 115.6}, "sites": [["Ag", "4e", 0, 0.1251, 0.25], ["H", "8f", 0.1335, 0.423, 0.8011], ["F", "4e", 0, 0.7198, 0.25], ["F", "8f", 0.2202, 0.4473, 0.3233]], "relaxed_in": "r²SCAN", "starting_structure": "a calculated one from the Alexandria database"}, "ground_state": {"method": "r²SCAN", "program": "dft", "energy_above_hull_meV_per_atom": 15, "band_gap_eV": 2.74, "magnetic_order": "none"}, "notes_on_the_results": {"notes": ["The remaining notes are on the crystal's structure and ground state.", "The crystal's relaxation moved far from the starting structure."], "on_the_method": {"known_error": "In our tests on ten ionic halides to which it gave 4 to 6 eV, HSE06 was 1.1 to 2.6 eV narrower than the measured band gap."}}, "run_times": {"this_property": ["HSE06 single point with band energies (12 atoms, 80 k-points, bands at 3 k-points): 10 s on 16 vCPUs (AMD EPYC).", "r²SCAN+SOC single point with band energies (12 atoms, 48 k-points, with a search for the band edges over many further k-points): 7 s on 16 vCPUs (Intel Xeon).", "HSE06+SOC single point with band energies (12 atoms, 80 k-points, bands at 1 k-point): 77 s on 16 vCPUs (Intel Xeon).", "Together these used 25 vCPU-minutes."]}}